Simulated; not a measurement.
{"formula": "BaSn3O4", "space_group": "P-62c", "property": "orbital make-up of the electronic states", "method": {"name": "r²SCAN, with Löwdin's projections of the states", "program": "our DFT code", "known_error": "In our tests on 61 crystals, our DFT code and VASP agreed within 0.05 eV on a centre and 1 point on a share nine times in ten, but another choice of orbitals often changes a share by 10 to 60% of itself, and typically moves a centre by 0.1 eV, or by 0.3 for an early metal's d and 0.7 for a metal's p."}, "notes": ["Our DFT code projects the states on free atoms' orbitals, made orthogonal by Löwdin's method, and our own script averages over energy, so counts and shares are approximate.", "A shell's centre is the mean energy of the middle 80% of its filled states, over all its element's atoms, and its marks are the means around their 10% and 90% points. Its count includes its share of the bonds, so a formally empty shell has one too.", "What a shell has below the lowest energy that is counted, as in the 2s bands of N, O and F, is left out, so its count can be short.", "Energies are from the valence-band top, and states are counted down to −12 eV, or −17 for Ba 5p and Sn 5s. A shell may have gaps between its marks, so its centre is a mean and needn't be a level. Weight in a distant band can pull a mark far out, and the centre too.", "The shares of the highest filled and the lowest empty state are means over any states that are degenerate with them. Those within 0.3 eV can differ, since a flatter band nearby can outweigh that state.", "The rest of the states lies in shells that aren't named, such as most elements' outer s, or in no orbital, as between the atoms. Most metals' empty p shells aren't projected on, so their neighbours' counts and shares take in part of that weight.", "The empty d shell of Ba is projected on for the shares, and not for the counts.", "The d shell of Ba is wide enough to take in part of the neighbours' states, so its weight in the filled states can be too high.", "These states are calculated without spin–orbit coupling, which would split Ba 5p and Sn 5p.", "The remaining notes are on the crystal's structure and ground state.", "The gap in r²SCAN is typically 20 to 30% too narrow, by our tests."], "structure": {"cell": {"a": 7.708, "c": 6.069}, "sites": [["Ba", "2c", "1/3", "2/3", 0.25], ["Sn", "6h", 0.3465, 0.1619, 0.25], ["O", "2d", "2/3", "1/3", 0.25], ["O", "6g", 0.3834, 0, 0]], "relaxed_in": "r²SCAN", "starting_structure": "a calculated one, made by putting other elements into a structure from the Materials Project or the Crystallography Open Database and relaxing it with the learned potential PET-OMat"}, "values": {"filled_shells": {"Ba 5p": {"electrons_per_atom": 5.9, "centre_eV": -12.09, "lower_mark_eV": -12.2, "upper_mark_eV": -11.5}, "Sn 5s": {"electrons_per_atom": 1.5, "centre_eV": -4.58, "lower_mark_eV": -7.7, "upper_mark_eV": -0.5}, "Sn 5p": {"electrons_per_atom": 1.4, "centre_eV": -2.91, "lower_mark_eV": -5.2, "upper_mark_eV": -0.7}, "O 2p": {"electrons_per_atom": 5.0, "centre_eV": -3.33, "lower_mark_eV": -6.3, "upper_mark_eV": -1.5}}, "shares_within_0.3_eV_of_the_valence_band_top_percent": {"O 2p": 37, "Sn 5s": 35, "Sn 5p": 20, "Ba 5d": 5, "the rest": 2}, "shares_within_0.3_eV_of_the_conduction_band_bottom_percent": {"Sn 5p": 62, "O 2p": 14, "Ba 5d": 6, "Sn 5s": 2, "the rest": 15}, "shares_of_the_highest_filled_state_percent": {"O 2p": 38, "Sn 5s": 35, "Sn 5p": 18, "Ba 5d": 7, "the rest": 2}, "shares_of_the_lowest_empty_state_percent": {"Sn 5p": 66, "O 2p": 12, "Sn 5s": 4, "Ba 5d": 1, "the rest": 17}}, "ground_state": {"method": "r²SCAN", "program": "our DFT code", "energy_above_hull_meV_per_atom": 33, "magnetic_order": "none"}, "notes_on_the_results": {"notes": ["The highest energy at which Ba 5p holds most of the states is −11.88 eV, and the next band begins 3.70 eV above that."]}, "run_times": {"this_property": ["Our DFT code, r²SCAN single point with density of states, 2 runs (16 atoms, 4×4×4 k-mesh, 9×9×9 k-mesh for the density of states): 24 to 39 s each on 16 vCPUs.", "Of these, the runs added for the analysis of the shells used 6.4 vCPU-minutes.", "Of these, the runs added for the analysis of the band edges used 10 vCPU-minutes."]}}